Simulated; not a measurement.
{"formula": "Cs3FeO4", "space_group": "Imm2", "property": "Bader charges", "method": {"name": "r²SCAN+U (U = 2.5 eV on Fe), with Bader's analysis of the density", "program": "our DFT code", "known_error": "In our tests on over 100 crystals, our DFT code's and VASP's mean charges of an element differed by 0.01 e in the median, and by about 0.3 e at most, in perchlorates, where our DFT code's match a calculation with all the electrons."}, "notes": ["Sites are numbered by element in the order of the structure's list, and are given only where an element's atoms differ by 0.05 e or more.", "A Bader charge is not an oxidation state: in a salt it's usually smaller, and in an alloy it also counts how the atoms share the space.", "Our own script averages the atoms' charges, and gives any maximum of the density on a bond between two like atoms of a non-metal or metalloid to those atoms.", "The remaining notes are on the crystal's structure and ground state.", "In our tests on oxides, the gap in r²SCAN with a U missed measured ones by 0.5 eV on average, and was about as often too wide as too narrow.", "r²SCAN+U can choose the wrong magnetic order, or give one to a crystal that really has none."], "structure": {"cell": {"a": 6.238, "b": 9.119, "c": 6.564}, "sites": [["Cs", "2a", 0, 0, 0], ["Cs", "4d", 0, 0.242, 0.4826], ["Fe", "2b", 0, 0.5, 0.026], ["O", "4c", 0.2795, 0, 0.6772], ["O", "4d", 0, 0.3299, 0.9056]], "relaxed_in": "r²SCAN+U (U = 2.5 eV on Fe)", "starting_structure": "a calculated one from the Open Quantum Materials Database"}, "values": {"mean_charges_e": {"Cs": 0.85, "Fe": 1.82, "O": -1.09}, "charges_of_unlike_sites_e": {"O1": -1.05, "O2": -1.14}, "mean_basin_volumes_Å3": {"Cs": 35.2, "Fe": 8.7, "O": 18.1}}, "ground_state": {"method": "r²SCAN+U", "program": "our DFT code", "energy_above_hull_meV_per_atom": 37, "magnetic_order": "antiferromagnetic"}, "notes_on_the_results": {"notes": ["The remaining notes are on the crystal's structure and ground state.", "The crystal lies 37 meV per atom above another structure of this formula, one built by analogy with a form of Cs₃NbO₄, in space group P2_1/c."]}, "run_times": {"this_property": ["Our DFT code, r²SCAN+U single point with Bader charges (16 atoms, 108 k-points, spin-polarised): 50 s on 16 vCPUs (Intel Xeon)."]}}